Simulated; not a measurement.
{"formula": "Eu2LuS3", "space_group": "P-3m1", "property": "relaxed structure and formation energy", "method": {"name": "r²SCAN", "program": "dft", "known_error": "On compounds other than oxides and halides in our tests, it missed measured formation enthalpies by 0.06 eV per atom and volumes by 1.6% on average. Its competing phases and elements may have used any of our builds. Put on one zero, their energies agreed within 0.13 meV per atom in nine of ten, but about one magnetic run in fifty ended in another state."}, "notes": ["A learned potential took the relaxation's first steps, and DFT finished it. No distortion of lower symmetry was looked for, except any that an order of spins or orbitals brings, so the crystal may be unstable against one.", "The hull is built from a list of measured and predicted phases of these elements, in the same method. Most of those were relaxed by a learned potential and then loosely by DFT, which in a few left the potential's cell as it was.", "The states at the Fermi level are averaged over about 0.1 eV.", "A label such as S1 counts that element's sites, in the structure's order.", "Our list of phases has no other structure of this formula, so none was compared.", "r²SCAN puts Eu's filled 4f levels too high, which narrows the gap of a compound of divalent Eu or closes it, and its volume can be 5% too small.", "r²SCAN can choose the wrong magnetic order in a metal."], "caution": "Some of these results are doubtful; see the notes after them.", "values": {"formation_energy_eV_per_atom": -2.341, "energy_above_hull_meV_per_atom": 6, "cohesive_energy_eV_per_atom": 5.27, "band_gap_eV": 0.0, "states_at_fermi_level_per_eV_per_atom": 0.3, "unenhanced_sommerfeld_coefficient_mJ_per_K2_per_mol_of_atoms": 0.7, "density_g_per_cm3": 6.96, "volume_Å3_per_atom": 22.87, "magnetic_order": "antiferromagnetic", "kind_of_order_is_decided_in_this_method": false, "net_moment_μB_per_formula_unit": 0.0, "dimensions_of_bonding": 3, "is_polar": false, "nearest_neighbours_Å": {"Lu–S": 2.73, "Eu–S": 2.87}, "neighbours": {"Eu": "6 S (3 at 2.87 and 3 at 2.92 Å) [EuS₆ octahedron, angles 86 to 93°]", "Lu": "6 S at 2.73 Å [LuS₆ octahedron, angles 86 to 94°]", "S1": "6 Eu at 2.87 Å", "S2": "3 Lu at 2.73 Å and 3 Eu at 2.92 Å"}, "shortest_distances_of_other_pairs_Å": {"Eu–Eu": 3.99, "Lu–Lu": 3.99, "Eu–Lu": 3.99}, "lowest_mixture_of_other_formulas": [{"formula": "EuLuS2", "space_group": "R-3m", "share_of_atoms": 0.667, "formation_energy_eV_per_atom": -2.292, "structure_is_from": "Alexandria"}, {"formula": "EuS", "space_group": "Fm-3m", "share_of_atoms": 0.333, "formation_energy_eV_per_atom": -2.456, "structure_is_from": "the Materials Project"}], "energy_above_that_mixture_meV_per_atom": 6}, "structure": {"cell": {"a": 3.991, "c": 9.945}, "sites": [["Eu", "2d", "1/3", "2/3", 0.3278], ["Lu", "1a", 0, 0, 0], ["S", "1b", 0, 0, 0.5], ["S", "2d", "1/3", "2/3", 0.8525]], "relaxed_in": "r²SCAN", "before_relaxation": {"source": "a calculated one from the Open Quantum Materials Database", "space_group": "P-3m1", "cell": {"a": 3.987, "c": 9.958}, "sites": [["Eu", "2d", "1/3", "2/3", 0.328], ["Lu", "1a", 0, 0, 0], ["S", "1b", 0, 0, 0.5], ["S", "2d", "1/3", "2/3", 0.8514]]}}, "notes_on_the_results": {"notes": ["Through its 6 S, Eu shares edges with 9 Eu and 3 Lu, and corners with 3 Eu (Eu–S–Eu 180°) and 3 Lu. Through its 6 S, Lu shares edges with 6 Eu and 6 Lu, and corners with 6 Eu.", "The formation energy is relative to distorted bcc Eu (antiferromagnetic in r²SCAN), hcp Lu (ferromagnetic in r²SCAN, unlike the real metal; the moments lower that metal by about 25 meV per Lu atom) and orthorhombic S₈.", "The relaxed crystal is itself among the listed phases, one from OQMD.", "The magnetic order is undecided, since the lowest states are too close to rank with confidence.", "Its electrons could fill whole bands, but these overlap the next by at least 1.22 eV."]}, "run_times": {"relaxation_and_ground_state": ["The learned potential PET-OMat, first guess at the structure, which DFT may not use (6 atoms): 9 s on 4 vCPUs (AMD EPYC).", "r²SCAN single point, 8 runs (spin-polarised): from 16 s (6 atoms, 72 k-points) to 27 s (12 atoms, 144 k-points, light settings) on 4 vCPUs (Intel Xeon), summing to 2.9 min.", "r²SCAN single point, 8 runs (spin-polarised): from 13 s (12 atoms, 144 k-points, light settings) to 3.8 min (24 atoms, 384 k-points) on 16 vCPUs (Intel Xeon), summing to 7.0 min.", "r²SCAN relaxation (6 atoms, 400 k-points, spin-polarised, 4 steps): 17 s on 16 vCPUs (Intel Xeon).", "r²SCAN single point with band energies (12 atoms, 768 k-points, bands at 115 k-points, spin-polarised): 56 s on 16 vCPUs (Intel Xeon).", "Together these used 2.4 vCPU-hours."]}}